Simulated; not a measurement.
{"formula": "La2YScSe6", "space_group": "P2_1/c", "property": "dielectric response", "method": {"name": "r²SCAN perturbation theory for the field, and r²SCAN+rVV10 finite displacements for the vibrations, at 0 K", "program": "dft"}, "notes": ["The indices and the reflectance, at normal incidence, hold well below the gap and above the vibrations, and the polarisability is by Clausius and Mossotti's relation. A single permittivity is a mean over directions, and the single index and the reflectance follow from the mean electronic permittivity. The principal indices are listed lowest first, and the birefringence is their spread.", "Tensors have x along a and y in the plane of a and b, and a Born tensor is that of the atom at its site's listed position, with a row for each direction of the field. An element's sites are numbered in the structure's order.", "The listed frequencies are harmonic, at Γ and transverse, with each degenerate set given once. Stability away from Γ wasn't calculated.", "The remaining notes are on the crystal's structure and ground state.", "The gap in r²SCAN+rVV10 is typically 20 to 30% too narrow, by our tests."], "values": {"static_permittivity": 20.2, "electronic_permittivity": 7.71, "ionic_permittivity": 12.5, "refractive_index": 2.78, "principal_refractive_indices": [2.737, 2.762, 2.828], "birefringence": 0.091, "reflectance_below_the_gap": 0.221, "electronic_polarisability_Å3_per_formula_unit": 44.2, "static_permittivity_tensor": [[20.6, 0, 0.1], [0, 20.3, 0], [0.1, 0, 19.9]], "electronic_permittivity_tensor": [[7.5, 0, -0.02], [0, 8.0, 0], [-0.02, 0, 7.63]], "born_charges_e": [{"site": "La", "mean": 4.23, "tensor": [[4.21, -0.22, -0.05], [-0.02, 4.59, 0.11], [0, 0.14, 3.88]]}, {"site": "Y", "mean": 4.11, "tensor": [[3.84, -0.57, 0.37], [0.05, 4.44, 0.16], [-0.14, 0.02, 4.06]]}, {"site": "Sc", "mean": 4.18, "tensor": [[3.89, -0.49, -0.2], [0, 4.53, -0.18], [0.11, 0, 4.13]]}, {"site": "Se1", "mean": -2.82, "tensor": [[-2.73, -0.63, -0.13], [-0.84, -2.31, 0.04], [-0.13, 0.02, -3.43]]}, {"site": "Se2", "mean": -2.77, "tensor": [[-2.75, 0.49, -0.16], [0.56, -3.32, 0.2], [-0.12, 0.23, -2.25]]}, {"site": "Se3", "mean": -2.78, "tensor": [[-2.59, -0.47, 0.27], [-0.54, -3.45, 0.26], [0.27, 0.29, -2.29]]}], "infrared_active_frequencies_cm-1": [34, 60, 64, 71, 82, 83, 88, 93, 94, 98, 99, 100, 110, 112, 116, 128, 130, 143, 149, 155, 168, 187, 188, 195, 197, 203, 204, 212, 217, 226, 233, 251, 253], "permittivity_that_each_adds": [0.02, 0.45, 0.08, 0.39, 0.02, 1.03, 0.06, 1.13, 0.15, 0.12, 0.22, 0.44, 0.29, 0.72, 0.51, 0.04, 1.2, 0.07, 0.5, 1.85, 0.16, 0.08, 0.2, 0.49, 0.34, 0.09, 0.16, 0.47, 0.37, 0.59, 0.06, 0.05, 0.18], "other_optical_frequencies_cm-1": [59, 63, 67, 75, 83, 89, 101, 103, 109, 111, 111, 130, 137, 139, 146, 155, 164, 166, 169, 173, 175, 200, 204, 210], "highest_polar_longitudinal_frequency_cm-1": 277}, "structure": {"cell": {"a": 6.877, "b": 7.649, "c": 12.235, "beta": 123.53}, "sites": [["La", "4e", 0.2924, 0.1023, 0.752], ["Y", "2a", 0, 0, 0], ["Sc", "2d", 0.5, 0, 0.5], ["Se", "4e", 0.1214, 0.041, 0.2575], ["Se", "4e", 0.2432, 0.6792, 0.0643], ["Se", "4e", 0.3993, 0.1901, 0.0654]], "relaxed_in": "r²SCAN+rVV10", "starting_structure": "a calculated one from the Alexandria database"}, "ground_state": {"method": "r²SCAN+rVV10", "program": "dft", "energy_above_hull_meV_per_atom": 15, "magnetic_order": "none"}, "notes_on_the_results": {"notes": ["Of the 12.5 that the ions add to the mean permittivity, 1.85 comes from the vibration at 155 cm⁻¹ (kinetic energy 68% Se and 22% La), 1.20 from that at 130 cm⁻¹ (69% Se and 27% La) and 1.13 from that at 93 cm⁻¹ (61% La and 26% Se). The lowest vibration that adds 0.1 or more is at 60 cm⁻¹ (60% Se and 31% La), and adds 0.45. The polar vibrations' mean frequency, weighted by what each adds and taken over inverse squares, is 113 cm⁻¹.", "The lowest optical vibration's kinetic energy is 55% Se and 32% La, and the highest one's 79% Sc.", "The structure's symmetry forbids piezoelectricity."], "on_the_method": {"known_error": "In our tests against measurements, in r²SCAN, electronic permittivities over 5, in transition metals' compounds, were typically 16% too high (12 crystals), and static ones from 20 to 40 were 16% off (20, mostly measured at room temperature)."}}, "run_times": {"this_property": ["r²SCAN+rVV10 finite-difference Γ-point phonons with their ground state (20 atoms, 36 k-points): 10 min on 16 vCPUs (Intel Xeon).", "r²SCAN DFPT permittivity and Born charges with their ground state (20 atoms, 36 k-points, further k-points of its own for the field's response): 2.9 min on 16 vCPUs (Intel Xeon).", "Together these used 3.6 vCPU-hours."]}}